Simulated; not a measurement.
{"formula": "BaSr2MgSi2O8", "space_group": "P-3m1", "property": "Seebeck coefficient against doping and temperature", "of": {"carriers": "electrons"}, "method": {"name": "Boltzmann equation at a constant relaxation time, on r²SCAN's bands with spin–orbit coupling", "program": "The DFT code and BoltzTraP2 26.3.1"}, "notes": ["BoltzTraP2 interpolated the bands from 131 k-points that symmetry leaves distinct, and misses further points near the edges by about 2 meV.", "Each mass is that of one parabolic band with as many electrons and the same conductivity or Seebeck coefficient.", "The values without an axis are for grains of all orientations side by side.", "While one sign of carrier conducts, the coefficient depends on how the relaxation time changes with energy, and not on its length. The second set of values has scattering in proportion to the density of states, which in doped crystals missed measurements by more, nearly always falling short, and sometimes had the wrong sign.", "Doping only moves the Fermi level in the static crystal's bands, which is crude at 10²¹ per cm³. Phonon drag and polarons are left out, and whether the crystal can be so doped or so heated isn't calculated.", "The remaining notes are on the crystal's structure and ground state.", "The gap in r²SCAN is typically 20 to 30% too narrow, by our tests."], "caution": "Some of these results are doubtful; see the notes after them.", "structure": {"cell": {"a": 5.495, "c": 7.02}, "sites": [["Ba", "1a", 0, 0, 0], ["Sr", "2d", "1/3", "2/3", 0.3381], ["Mg", "1b", 0, 0, 0.5], ["Si", "2d", "1/3", "2/3", 0.7706], ["O", "2d", "1/3", "2/3", 0.9988], ["O", "6i", 0.1751, 0.8249, 0.6771]], "relaxed_in": "r²SCAN", "starting_structure": "a calculated one from the Materials Project"}, "values": {"net_doping_per_cm3": [1e+18, 1e+19, 1e+20, 1e+21], "seebeck_coefficient_microvolt_per_K": {"300 K": [-385, -196, -60, null], "600 K": [-475, -280, -113, null], "900 K": [-532, -336, -158, null]}, "seebeck_coefficient_with_scattering_by_density_of_states_microvolt_per_K": {"300 K": [-335, -154, -37, null], "600 K": [-425, -233, -75, null], "900 K": [-477, -282, -106, null]}, "seebeck_coefficient_by_axis_microvolt_per_K": {"a": {"300 K": [-385, -196, -60, null], "600 K": [-476, -281, -113, null], "900 K": [-532, -336, -158, null]}, "c": {"300 K": [-384, -195, -59, null], "600 K": [-473, -279, -111, null], "900 K": [-531, -335, -158, null]}}, "conductivity_over_relaxation_time_1e18_per_ohm_m_s": {"300 K": [0.065, 0.64, 6.1, null], "600 K": [0.063, 0.63, 6.0, null], "900 K": [0.06, 0.6, 5.8, null]}, "conductivity_over_relaxation_time_by_axis_1e18_per_ohm_m_s": {"a": {"300 K": [0.07, 0.7, 6.6, null], "600 K": [0.068, 0.68, 6.5, null], "900 K": [0.066, 0.65, 6.3, null]}, "c": {"300 K": [0.055, 0.54, 5.0, null], "600 K": [0.052, 0.52, 4.9, null], "900 K": [0.05, 0.5, 4.7, null]}}, "fermi_level_above_the_conduction_band_bottom_eV": {"300 K": [-0.05, 0.02, 0.17, null], "600 K": [-0.15, -0.03, 0.16, null], "900 K": [-0.28, -0.1, 0.13, null]}, "conductivity_mass_in_electron_masses": {"300 K": [0.43, 0.44, 0.46, null], "600 K": [0.45, 0.45, 0.47, null], "900 K": [0.47, 0.47, 0.49, null]}, "seebeck_mass_in_electron_masses": {"300 K": [0.43, 0.43, 0.44, null], "600 K": [0.43, 0.44, 0.45, null], "900 K": [0.45, 0.45, 0.47, null]}, "highest_power_factor_over_relaxation_time_1e10_W_per_m_K2_s": {"300 K": 2.7, "600 K": 8.9, "900 K": 24}, "doping_at_that_power_factor_per_cm3": {"300 K": 3e+19, "600 K": 7e+20, "900 K": 8e+20}, "seebeck_coefficient_at_that_power_factor_microvolt_per_K": {"300 K": -130, "600 K": -55, "900 K": -86}, "with_a_coefficient_of_at_least_100_microvolt_per_K": {"highest_power_factor_over_relaxation_time_1e10_W_per_m_K2_s": {"600 K": 7.6, "900 K": 16}, "doping_at_that_power_factor_per_cm3": {"600 K": 8e+19, "900 K": 3e+20}, "seebeck_coefficient_at_that_power_factor_microvolt_per_K": {"600 K": -126, "900 K": -101}}, "gap_of_these_bands_eV": 5.76}, "ground_state": {"method": "r²SCAN", "program": "dft", "energy_above_hull_meV_per_atom": 0, "magnetic_order": "none"}, "notes_on_the_results": {"notes": ["The bands have a gap of 5.76 eV, against a gap of 5.76 eV without spin–orbit coupling.", "Within 0.3 eV of their bottom, the conduction bands have minima at Γ (one valley).", "A null Seebeck coefficient at one doping is where the Fermi level would lie over 0.5 eV beyond the gap, which wasn't calculated.", "The highest power factor is sought among the dopings of 10¹⁷ to 10²¹ per cm³ that give the coefficient the carriers' own sign, and leave the Fermi level within 0.5 eV of the gap. At 600 and 900 K it is still rising at one of those limits. At 600 and 900 K its coefficient is under 100 μV/K in size, so the carriers' own conduction of heat would leave a poor thermoelectric."], "on_the_method": {"known_error": "In our only tests with gaps over 1 eV in r²SCAN, on three oxides and TiCoSb, whose gaps reach 2.2 eV, it fell short of all 14 measured coefficients, typically by a third."}}, "run_times": {"this_property": ["r²SCAN+SOC single point with band energies, 3 runs (14 atoms, 72 k-points): from 11 s (bands at 18 k-points) to 34 s (bands at 115 k-points) on 16 vCPUs (AMD EPYC), summing to 59 s.", "BoltzTraP2, band interpolation and Boltzmann transport (14 atoms, 12 bands, 131 irreducible k-points): 6 s on 4 vCPUs (AMD EPYC).", "BoltzTraP2, band interpolation and search for valleys (14 atoms, 12 bands, 131 irreducible k-points): 3 s on 4 vCPUs (AMD EPYC).", "Together these used 16 vCPU-minutes."]}}